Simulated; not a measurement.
{"formula": "CsRb2Au3Sb2", "space_group": "R-3m", "property": "lattice thermal conductivity", "of": {"temperature_K": 600}, "method": {"name": "the phonons' Boltzmann equation with three-phonon, four-phonon and isotope scattering, and wave-like tunnelling between branches, on forces from r²SCAN+rVV10", "program": "The DFT code, phono3py 4.13 and FourPhonon 1.3, with our own scripts for the force constants", "known_error": "In our tests near 300 K, some in PBEsol, crystals that were too anharmonic for this method or had imaginary modes came out at 0.3 to 4 times the measured value."}, "notes": ["The crystal is taken as perfectly ordered, and any mixing of its elements on one kind of site, as in a solid solution, would usually lower the conductivity, and greatly if their masses differ widely.", "Wavevectors q are in the reciprocal axes of the conventional cell.", "The values leave out spin–orbit coupling.", "The remaining notes are on the crystal's structure and ground state.", "The gap in r²SCAN+rVV10 is typically 20 to 30% too narrow, by our tests."], "caution": "Some of these results are doubtful; see the notes after them.", "structure": {"cell": {"a": 6.475, "c": 21.87}, "sites": [["Cs", "3a", 0, 0, 0], ["Rb", "6c", 0, 0, 0.4196], ["Au", "9d", 0.5, 0, 0.5], ["Sb", "6c", 0, 0, 0.2534]], "relaxed_in": "r²SCAN+rVV10", "starting_structure": "a calculated one from the Open Quantum Materials Database"}, "values": {"conductivity_W_per_m_K": null}, "ground_state": {"method": "r²SCAN+rVV10", "program": "dft", "energy_above_hull_meV_per_atom": 0, "magnetic_order": "none"}, "notes_on_the_results": {"notes": ["The conductivity isn't settled, since in displacements as large as thermal motion's at 600 K the cubic forces are 37.6% of the harmonic ones, and we trust force constants of the lattice at rest only up to 30%. The fitted force constants give no imaginary phonon.", "Its phonons' widths are on average 37.9% of their frequencies, counting none as over 100%, where we trust this perturbation theory only up to 8%. Without four-phonon scattering, whose calculated rates are unsure once they are so high, the mean width would be 10.1%. The solution itself came to 0.15 W/(m K), as a mean over directions. That and the figures below may be far off, and count as no values. In our tests, crystals that were too anharmonic mostly came out at 0.4 to 0.9 times their measured conductivities, but CuI at 4 times. The force constants were fitted to the forces in 108 randomly displaced supercells, with Born charges found by perturbation theory with r²SCAN.", "By direction, the solution came to 0.13 W/(m K) in the plane of a and b, and 0.18 along c.", "The heat capacity is 1.25 MJ/(m³ K). In displacements as large as classical thermal motion's, the cubic forces are 38% of the harmonic ones. The strongest bonds set that figure, which says little of a loosely held atom. Over all the modes, most of which carry little heat, the phonons' widths are on average 37.9% of their frequencies, and would be 10.1% without four-phonon scattering. Four-phonon collisions make 52% of the scattering of those that carry the heat.", "Half of the heat is carried by phonons below 13 cm⁻¹, and nine tenths below 136, in a spectrum that reaches 195 and whose widest gap runs from 99 to 121. Half is carried by free paths of over 2.9 nm, in modes that hold 0.39% of the heat capacity. Half is carried by phonons that are faster than 1.1 km/s, and half by those that live longer than 2.5 ps. These medians follow whichever modes still carry the heat, so more scattering can raise them.", "By frequency, in steps of 20 cm⁻¹ from zero, the shares of the heat are 65, 6, 10, 5, 2, 0, 4, 4 and 4%, with 2% above 180. By branch, counted from the lowest at each wavevector, the first 6 carry 28, 31, 8, 1, 1 and 1%, and the other 18 together 30%.", "These are the 8 modes with the largest shares of the heat on this mesh of 1,521 wavevectors, each with its number of equivalent wavevectors, its frequency, speed and lifetime, and their joint share: branch 2 at q = (1/13, 0, 0), ×6, 6 cm⁻¹, 1.4 km/s, 15 ps, 7.8%; branch 1 at q = (1/13, 0, 0), ×6, 5 cm⁻¹, 1.2 km/s, 18 ps, 6.9%; branch 3 at q = (1/13, 0, 0), ×6, 10 cm⁻¹, 2.1 km/s, 3.6 ps, 4.3%; branch 2 at q = (0, 1/13, 1/3), ×6, 9 cm⁻¹, 1.3 km/s, 8.2 ps, 3.5%; branch 2 at q = (1/13, 0, 1/3), ×6, 10 cm⁻¹, 1.3 km/s, 7.2 ps, 3.3%; branch 1 at q = (1/13, 0, 1/3), ×6, 8 cm⁻¹, 1.2 km/s, 8.2 ps, 2.8%; branch 1 at q = (1/13, 1/13, 1/3), ×12, 11 cm⁻¹, 1.2 km/s, 3.8 ps, 2.4%; branch 2 at q = (1/13, 1/13, 1/3), ×12, 11 cm⁻¹, 1.2 km/s, 4.2 ps, 2.2%. The modes nearest Γ also stand for the longer waves that the mesh misses, so their shares, and those of the lowest frequencies, depend on the mesh. The four-phonon rates are sampled at random, so the lifetime and share of a mode that is scattered mostly that way can be far off.", "It would be 79% higher without four-phonon scattering, the same with one isotope of each element, and the same by relaxation times. Tunnelling between modes gives 74% of it, or 0.11 W/(m K), which is left out of the shares of the heat above. Our own correction for the longest sound waves, which phono3py's mesh samples poorly, gives 4% of the conductivity. In grains of 100 nm, whose walls scatter every phonon, it is 0.15 W/(m K), or 100% as much. That includes 0.11 W/(m K) of tunnelling, which was calculated again with the walls' scattering added to the modes' widths. Of the heat in those grains, tunnelling aside, half is carried below 15 cm⁻¹ and nine tenths below 141, and the lowest three branches carry 64%. With tunnelling, the conductivity within such a grain is 0.13 W/(m K) along a, 0.13 along b and 0.18 along c. Tunnelling isn't calculated again for the mean values without four-phonon scattering and with one isotope of each element, but is held at 0.11 W/(m K).", "By the fitted force constants, the lowest optical mode at Γ is 28 cm⁻¹, with 73% of its kinetic energy on Au and 20% on Sb; and the lowest mode of the waves that double the cell, at q = (0, 1/2, 1), is 19 cm⁻¹, moving the atoms mostly perpendicular to c, with 72% of its kinetic energy on Au and 20% on Sb. Under 40 cm⁻¹ the fit can be off by tens of cm⁻¹, and can hide a weak instability. A mode can be low because its atoms are heavy, so these shares needn't show which atom is held most loosely.", "At 600 K its phonons are strongly damped. Heat then also shifts their frequencies, which is left out, and can change the value by a third or more.", "A separate calculation of its harmonic spectrum, by frozen waves, found no imaginary mode at its own wavevectors."]}, "run_times": {"this_property": ["Drawing of randomly displaced supercells: 1 s on 4 vCPUs (AMD EPYC).", "r²SCAN+rVV10 single point, 98 runs: from 7 s (40 atoms, 4 k-points) to 45 s (32 atoms, 2×2×2 k-mesh) on 16 vCPUs, summing to 29 min.", "r²SCAN+rVV10 single point, 14 runs (24 atoms): from 15 s (6 k-points) to 28 s (2×2×2 k-mesh) on 4 vCPUs (Intel Xeon), summing to 5.1 min.", "r²SCAN DFPT permittivity and Born charges with their ground state (8 atoms, 108 k-points, 256-point k-mesh for the density and further k-points of its own for the field's response): 1.8 min on 16 vCPUs (Intel Xeon).", "phono3py and FourPhonon, phonon Boltzmann transport with three-phonon scattering and randomly sampled four-phonon processes, after a fit of force constants to given forces (8 atoms, 1,521 three-phonon q-points): 3.2 min on 16 vCPUs (AMD EPYC).", "Together these used 9.3 vCPU-hours."]}}